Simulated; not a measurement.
{"series": "Ions by the loss of OH from SiHₙ(OH), in the gas", "what_changes": "the number of H ligands, n", "about": "These values are gathered from the members' own records, and the series may have further members that aren't given here. A pair of members is compared in the methods that have both. The methods disagree on it if two put it in opposite orders, each by more than any stated margin, and it's otherwise too close to tell if one is within that margin. Signs are counted likewise. A percentage is null where the mean size is within the margin. Agreement between methods doesn't show that they're right.", "quantities": [{"quantity": "the threshold at 0 K of dissociative attachment, with the electron on what is lost, in eV", "methods_and_checks": ["A threshold is the least energy that an electron has to bring for the parts at rest, with no barrier or resonance calculated, and a negative one means that the step gives out energy. Single points in PySCF, in a triple-zeta basis with diffuse functions (quadruple zeta for CCSD(T)), on ωB97X-D3(BJ) structures, with a shared spin–orbit shift and, unless the value is vertical, zero-point energy. A member may never have been made. Each ion has the lowest form that any start reached. Other isomers weren't searched for, and may lie lower. Thresholds of attachment aren't checked against measurements."], "members": [{"member": "e⁻ + Si(OH) → Si + OH⁻", "ωB97M-V": 3.39, "PBE0-D3(BJ)": 3.37, "r²SCAN-D4": 3.36, "B2GP-PLYP-D3(BJ)": 3.28, "CCSD(T)": 3.24}, {"member": "e⁻ + SiH(OH) → SiH + OH⁻", "ωB97M-V": 3.47, "PBE0-D3(BJ)": 3.37, "r²SCAN-D4": 3.37, "B2GP-PLYP-D3(BJ)": 3.34, "CCSD(T)": 3.35}, {"member": "e⁻ + SiH2(OH) → SiH2 + OH⁻", "ωB97M-V": 2.41, "PBE0-D3(BJ)": 2.74, "r²SCAN-D4": 2.86, "B2GP-PLYP-D3(BJ)": 2.56, "CCSD(T)": 2.44}, {"member": "e⁻ + SiH3(OH) → SiH3 + OH⁻", "ωB97M-V": 3.55, "PBE0-D3(BJ)": 3.43, "r²SCAN-D4": 3.37, "B2GP-PLYP-D3(BJ)": 3.46, "CCSD(T)": 3.46}], "agreement": {"margin": 0.05, "all methods": {"on_each_member's_sign": {"agree": 4, "disagree": 0}, "on_each_pair's_order": {"agree": 3, "disagree": 0, "too_close_to_tell": 3}}, "PBE0-D3(BJ) against ωB97M-V": {"on_each_member's_sign": {"agree": 4, "disagree": 0}, "on_each_pair's_order": {"agree": 5, "disagree": 0, "too_close_to_tell": 1}, "mean_difference": 0.0225, "mean_absolute_difference_as_percent_of_the_mean_size": 4.4, "mean_absolute_difference_in_changes_between_members_as_percent_of_their_mean_size": 40.9}, "r²SCAN-D4 against ωB97M-V": {"on_each_member's_sign": {"agree": 4, "disagree": 0}, "on_each_pair's_order": {"agree": 3, "disagree": 0, "too_close_to_tell": 3}, "mean_difference": 0.035, "mean_absolute_difference_as_percent_of_the_mean_size": 5.9, "mean_absolute_difference_in_changes_between_members_as_percent_of_their_mean_size": 56.0}, "B2GP-PLYP-D3(BJ) against ωB97M-V": {"on_each_member's_sign": {"agree": 4, "disagree": 0}, "on_each_pair's_order": {"agree": 6, "disagree": 0}, "mean_difference": -0.045, "mean_absolute_difference_as_percent_of_the_mean_size": 3.7, "mean_absolute_difference_in_changes_between_members_as_percent_of_their_mean_size": 24.6}, "CCSD(T) against ωB97M-V": {"on_each_member's_sign": {"agree": 4, "disagree": 0}, "on_each_pair's_order": {"agree": 6, "disagree": 0}, "mean_difference": -0.0825, "mean_absolute_difference_as_percent_of_the_mean_size": 3.0, "mean_absolute_difference_in_changes_between_members_as_percent_of_their_mean_size": 16.3}}}, {"quantity": "the threshold at 0 K of dissociative ionisation, in eV", "methods_and_checks": ["A threshold is the least energy that an electron has to bring for the parts at rest, with no barrier or resonance calculated, and a negative one means that the step gives out energy. Single points in PySCF, in a triple-zeta basis with diffuse functions (quadruple zeta for CCSD(T)), on ωB97X-D3(BJ) structures, with a shared spin–orbit shift and, unless the value is vertical, zero-point energy. A member may never have been made. Each ion has the lowest form that any start reached. Other isomers weren't searched for, and may lie lower. The check that follows covers only the members that are marked as within it. On 16 measured thresholds of dissociative ionisation (of halomethanes, three hydrides and three carbonyls), ωB97M-V is off by a mean of 0.25 eV (2.1%), which passes the limit of 3% that was set beforehand, as do its trends."], "members": [{"member": "e⁻ + Si(OH) → Si⁺ + OH + 2 e⁻", "ωB97M-V": 12.99, "PBE0-D3(BJ)": 13.15, "r²SCAN-D4": 13.27, "B2GP-PLYP-D3(BJ)": 13.02, "CCSD(T)": 13.14}, {"member": "e⁻ + SiH(OH) → SiH⁺ + OH + 2 e⁻", "ωB97M-V": 12.9, "PBE0-D3(BJ)": 13.03, "r²SCAN-D4": 13.18, "B2GP-PLYP-D3(BJ)": 12.94, "CCSD(T)": 13.04}, {"member": "e⁻ + SiH2(OH) → SiH2⁺ + OH + 2 e⁻", "ωB97M-V": 13.17, "PBE0-D3(BJ)": 13.25, "r²SCAN-D4": 13.34, "B2GP-PLYP-D3(BJ)": 13.2, "CCSD(T)": 13.33}, {"member": "e⁻ + SiH3(OH) → SiH3⁺ + OH + 2 e⁻", "ωB97M-V": 13.23, "PBE0-D3(BJ)": 13.23, "r²SCAN-D4": 13.32, "B2GP-PLYP-D3(BJ)": 13.22, "CCSD(T)": 13.34}], "agreement": {"margin": 0.05, "all methods": {"on_each_member's_sign": {"agree": 4, "disagree": 0}, "on_each_pair's_order": {"agree": 4, "disagree": 0, "too_close_to_tell": 2}}, "PBE0-D3(BJ) against ωB97M-V": {"on_each_member's_sign": {"agree": 4, "disagree": 0}, "on_each_pair's_order": {"agree": 5, "disagree": 0, "too_close_to_tell": 1}, "mean_difference": 0.0925, "mean_absolute_difference_as_percent_of_the_mean_size": 0.7, "mean_absolute_difference_in_changes_between_members_as_percent_of_their_mean_size": 45.3}, "r²SCAN-D4 against ωB97M-V": {"on_each_member's_sign": {"agree": 4, "disagree": 0}, "on_each_pair's_order": {"agree": 4, "disagree": 0, "too_close_to_tell": 2}, "mean_difference": 0.205, "mean_absolute_difference_as_percent_of_the_mean_size": 1.6, "mean_absolute_difference_in_changes_between_members_as_percent_of_their_mean_size": 58.1}, "B2GP-PLYP-D3(BJ) against ωB97M-V": {"on_each_member's_sign": {"agree": 4, "disagree": 0}, "on_each_pair's_order": {"agree": 5, "disagree": 0, "too_close_to_tell": 1}, "mean_difference": 0.0225, "mean_absolute_difference_as_percent_of_the_mean_size": 0.2, "mean_absolute_difference_in_changes_between_members_as_percent_of_their_mean_size": 12.8}, "CCSD(T) against ωB97M-V": {"on_each_member's_sign": {"agree": 4, "disagree": 0}, "on_each_pair's_order": {"agree": 5, "disagree": 0, "too_close_to_tell": 1}, "mean_difference": 0.14, "mean_absolute_difference_as_percent_of_the_mean_size": 1.1, "mean_absolute_difference_in_changes_between_members_as_percent_of_their_mean_size": 13.7}}}, {"quantity": "the threshold at 0 K of dissociative attachment, with the electron on what remains, in eV", "methods_and_checks": ["A threshold is the least energy that an electron has to bring for the parts at rest, with no barrier or resonance calculated, and a negative one means that the step gives out energy. Single points in PySCF, in a triple-zeta basis with diffuse functions (quadruple zeta for CCSD(T)), on ωB97X-D3(BJ) structures, with a shared spin–orbit shift and, unless the value is vertical, zero-point energy. A member may never have been made. Each ion has the lowest form that any start reached. Other isomers weren't searched for, and may lie lower. Thresholds of attachment aren't checked against measurements."], "members": [{"member": "e⁻ + Si(OH) → Si⁻ + OH", "ωB97M-V": 3.82, "PBE0-D3(BJ)": 3.51, "r²SCAN-D4": 3.45, "B2GP-PLYP-D3(BJ)": 3.77, "CCSD(T)": 3.62}, {"member": "e⁻ + SiH(OH) → SiH⁻ + OH", "ωB97M-V": 4.04, "PBE0-D3(BJ)": 3.61, "r²SCAN-D4": 3.52, "B2GP-PLYP-D3(BJ)": 3.93, "CCSD(T)": 3.88}, {"member": "e⁻ + SiH2(OH) → SiH2⁻ + OH", "ωB97M-V": 3.14, "PBE0-D3(BJ)": 3.07, "r²SCAN-D4": 3.09, "B2GP-PLYP-D3(BJ)": 3.28, "CCSD(T)": 3.16}, {"member": "e⁻ + SiH3(OH) → SiH3⁻ + OH", "ωB97M-V": 3.81, "PBE0-D3(BJ)": 3.69, "r²SCAN-D4": 3.71, "B2GP-PLYP-D3(BJ)": 3.96, "CCSD(T)": 3.87}], "agreement": {"margin": 0.05, "all methods": {"on_each_member's_sign": {"agree": 4, "disagree": 0}, "on_each_pair's_order": {"agree": 4, "disagree": 1, "too_close_to_tell": 1}}, "PBE0-D3(BJ) against ωB97M-V": {"on_each_member's_sign": {"agree": 4, "disagree": 0}, "on_each_pair's_order": {"agree": 4, "disagree": 1, "too_close_to_tell": 1}, "mean_difference": -0.233, "mean_absolute_difference_as_percent_of_the_mean_size": 6.3, "mean_absolute_difference_in_changes_between_members_as_percent_of_their_mean_size": 46.9}, "r²SCAN-D4 against ωB97M-V": {"on_each_member's_sign": {"agree": 4, "disagree": 0}, "on_each_pair's_order": {"agree": 4, "disagree": 1, "too_close_to_tell": 1}, "mean_difference": -0.26, "mean_absolute_difference_as_percent_of_the_mean_size": 7.0, "mean_absolute_difference_in_changes_between_members_as_percent_of_their_mean_size": 62.0}, "B2GP-PLYP-D3(BJ) against ωB97M-V": {"on_each_member's_sign": {"agree": 4, "disagree": 0}, "on_each_pair's_order": {"agree": 4, "disagree": 0, "too_close_to_tell": 2}, "mean_difference": 0.0325, "mean_absolute_difference_as_percent_of_the_mean_size": 3.0, "mean_absolute_difference_in_changes_between_members_as_percent_of_their_mean_size": 35.8}, "CCSD(T) against ωB97M-V": {"on_each_member's_sign": {"agree": 4, "disagree": 0}, "on_each_pair's_order": {"agree": 4, "disagree": 0, "too_close_to_tell": 2}, "mean_difference": -0.07, "mean_absolute_difference_as_percent_of_the_mean_size": 3.0, "mean_absolute_difference_in_changes_between_members_as_percent_of_their_mean_size": 35.4}}}]}